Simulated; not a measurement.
{"formula": "Ba2PrPaS6", "space_group": "P2_1/c", "property": "effective masses", "method": {"name": "r²SCAN+rVV10 without spin–orbit coupling or phonons, as the bare bands' conductivity masses, averaged over each edge's carriers at 300 K", "program": "Our DFT code and BoltzTraP2 26.3.1"}, "notes": ["A carrier's mass is the harmonic mean over directions.", "The distance to the next band is the least at one k-point, among the states within 0.1 eV of the edge.", "A density-of-states mass gives the effective density of states at 300 K, and can lie under the conductivity mass where a band isn't parabolic.", "Real 4f levels, which are left out, can lie within the gap, and then take the place of a band edge.", "Spin–orbit coupling splits a degenerate valence top, and can make the holes' density-of-states mass lighter.", "Values are capped at 50 mₑ. A heavier mass is only rough, and the interpolation's noise can make it far too light.", "In reality an actinide's 5f bands are much changed by spin–orbit coupling and by correlation, which are left out, so the figures for any edge that is made of them are only a rough guide.", "Coordinates of k are in the reciprocal axes of the conventional cell.", "The remaining notes are on the crystal's structure and ground state.", "Few compounds of Pa have been made, so a missing competing phase is likelier than usual.", "Pr is calculated as trivalent, with its 4f electrons held in the core, so their moment and levels are left out. Its PAW file is pslibrary's, regenerated with an added f projector that was set by agreement with VASP.", "The gap in r²SCAN+rVV10 is usually too narrow, but the 4f levels that are left out, above all Pr's and Tb's, can really lie inside a wide gap, and make the real one narrower still.", "With spin–orbit coupling a gap in r²SCAN+rVV10 is usually too narrow, so it needn't be nearer the real one than the gap without.", "The ground state's values with spin–orbit coupling are our DFT code's without it, plus the changes that VASP finds in r²SCAN, since our DFT code can't add it with our PAW files that hold 4f electrons in the core."], "caution": "Some of these results are doubtful; see the notes after them.", "structure": {"cell": {"a": 7.237, "b": 7.604, "c": 12.705, "beta": 124.7}, "sites": [["Ba", "4e", 0.2699, 0.0686, 0.7498], ["Pr", "2a", 0, 0, 0], ["Pa", "2d", 0.5, 0, 0.5], ["S", "4e", 0.1601, 0.0282, 0.2592], ["S", "4e", 0.2549, 0.6897, 0.05], ["S", "4e", 0.3673, 0.2084, 0.0531]], "relaxed_in": "r²SCAN+rVV10", "starting_structure": "a calculated one from the Alexandria database"}, "values": {"electron_mass_mₑ": "over 50", "electron_masses_by_direction_mₑ": {"at 7° from a": 45, "along b": "over 50", "at 7° from the normal to the ab plane": "over 50"}, "electron_density_of_states_mass_mₑ": 20, "effective_density_of_conduction_states_at_300_K_per_cm3": 2.2e+21, "conduction_bottom_at": "zone-boundary point k = (0.5, 0, 0)", "distance_to_the_next_conduction_band_eV": 0.0, "hole_mass_mₑ": 3.7, "hole_masses_by_direction_mₑ": {"at 13° from the normal to the bc plane": 3.0, "along b": 3.6, "at 13° from c": 4.7}, "hole_density_of_states_mass_mₑ": 9.7, "effective_density_of_valence_states_at_300_K_per_cm3": 7.5e+20, "valence_top_at": "zone-boundary point k = (0, 0.5, 0.5)", "distance_to_the_next_valence_band_eV": 0.0}, "ground_state": {"method": "r²SCAN+rVV10", "program": "our DFT code", "energy_above_hull_meV_per_atom": 0, "magnetic_order_without_4f_moments": "none"}, "notes_on_the_results": {"notes": ["Electrons, whose edge lies at the zone-boundary point k = (0.5, 0, 0): 45.3 mₑ at 7° from a, 74 along b and 85 at 7° from the normal to the ab plane, with a harmonic mean of 63. Their density-of-states mass, with all bands and valleys, is 19.8 mₑ. Two bands meet at the edge, to within 5 meV.", "Two bands meet at the valence top, to within 5 meV.", "HSE06 puts the valence top at zone-boundary point k = (0.5, 0, 0), so the holes' masses may differ from these.", "The remaining notes are on the crystal's structure and ground state.", "The ground state's band edges weren't searched for again with spin–orbit coupling, so its gap with that may be too wide."], "on_the_method": {"known_error": "We have no test on bands as narrow as its electrons' and holes', whose masses depend strongly on the functional, and whose real carriers often hop as small polarons."}}, "run_times": {"this_property": ["Our DFT code, r²SCAN+rVV10 single point with band energies, 6 runs (20 atoms, 24 k-points): from 17 s (bands at 33 k-points) to 82 s (bands at 320 k-points) on 16 vCPUs, summing to 4.7 min.", "Our DFT code, r²SCAN+rVV10 single point with band energies (20 atoms, 24 k-points, bands at 1 k-point): 30 s on 4 vCPUs (Intel Xeon).", "BoltzTraP2, band interpolation and Boltzmann transport (20 atoms, 21 bands, 615 irreducible k-points): 30 s on 4 vCPUs (AMD EPYC).", "Together these used 80 vCPU-minutes."]}}